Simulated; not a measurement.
{"formula": "SrRh2H7", "space_group": "Cmmm", "property": "electric field gradients and quadrupole couplings", "method": {"name": "r²SCAN", "program": "dft", "known_error": "In our tests on 74 crystals, 83 quadrupole couplings of various elements lay typically 10% from the measured ones, and within 25% four times in five, though small ones can be far off."}, "notes": ["The gradients are for atoms at rest. Vzz is the tensor's principal value of largest size. A coupling is the size of eQVzz/h, for the isotope's tabulated quadrupole moment Q (Stone, IAEA, INDC(NDS)-0833, 2021). A site's number counts its element's sites in the structure's order.", "Our tests had no ²H."], "caution": "Some of these results are doubtful; see the notes after them.", "values": {"sites": {"Sr": {"Vzz_1e21_V_per_m2": -4.08, "asymmetry": 0.09, "isotope": "87Sr", "quadrupole_coupling_size_MHz": 30.1, "highest_NQR_line_MHz": 5.01}, "Rh": {"Vzz_1e21_V_per_m2": -3.75, "asymmetry": 0.38}, "H1": {"Vzz_1e21_V_per_m2": 1.58, "asymmetry": 0.01, "Vzz_axis": "along b (towards a neighbouring Rh)", "isotope": "2H", "quadrupole_coupling_size_MHz": 0.11, "highest_NQR_line_MHz": 0.083}, "H2": {"Vzz_1e21_V_per_m2": 0.93, "asymmetry": 0.03, "Vzz_axis": "along c (towards a neighbouring Rh)", "isotope": "2H", "quadrupole_coupling_size_MHz": 0.064, "highest_NQR_line_MHz": 0.049}, "H3": {"Vzz_1e21_V_per_m2": -0.6, "asymmetry": 0.72, "Vzz_axis": "along c", "isotope": "2H", "quadrupole_coupling_size_MHz": 0.041, "highest_NQR_line_MHz": 0.038}}}, "structure": {"cell": {"a": 5.328, "b": 9.214, "c": 3.593}, "sites": [["Sr", "2a", 0, 0, 0], ["Rh", "4j", 0, 0.3142, 0.5], ["H", "2c", 0.5, 0, 0.5], ["H", "4i", 0, 0.3185, 0], ["H", "8q", 0.1843, 0.154, 0.5]], "relaxed_in": "r²SCAN", "starting_structure": "a calculated one from the Open Quantum Materials Database"}, "ground_state": {"method": "r²SCAN", "program": "dft", "energy_above_hull_meV_per_atom": 14, "magnetic_order": "none"}, "notes_on_the_results": {"notes": ["At Sr and Rh, a coarser mesh of k-points may change the gradient by up to a quarter, or by 0.04 × 10²¹ V/m² where it is small."]}, "run_times": {"this_property": ["r²SCAN single point with electric field gradients, 2 runs (10 atoms): 12 s (4,864 k-points) and 17 s (2,160 k-points) on 16 vCPUs (Intel Xeon)."]}}